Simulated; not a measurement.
{"formula": "CaAg2GeSe4", "space_group": "I222", "property": "dielectric response", "method": {"name": "r²SCAN perturbation theory for the field, and r²SCAN+rVV10 finite displacements for the vibrations, at 0 K", "program": "dft", "known_error": "In our tests against measurements, in r²SCAN, electronic permittivities were typically 5% off (81 crystals)."}, "notes": ["The remaining notes are on the crystal's structure and ground state.", "r²SCAN+rVV10 puts Cu's and Ag's filled d levels too high, so such a compound's gap is typically 0.6 to 1.1 eV too narrow, and can close."], "caution": "Some of these results are doubtful; see the notes after them.", "structure": {"cell": {"a": 7.121, "b": 7.367, "c": 7.431}, "sites": [["Ag", "4g", 0, 0.2997, 0], ["Ca", "2b", 0.5, 0, 0], ["Ge", "2c", 0, 0, 0.5], ["Se", "8k", 0.191, 0.1847, 0.3157]], "relaxed_in": "r²SCAN+rVV10", "starting_structure": "a calculated one, made by putting other elements into a structure from the Materials Project or the Crystallography Open Database and relaxing it with the learned potential PET-OMat"}, "values": {"static_permittivity": null, "electronic_permittivity": null, "ionic_permittivity": null, "refractive_index": null, "principal_refractive_indices": null, "birefringence": null, "reflectance_below_the_gap": null, "electronic_polarisability_Å3_per_formula_unit": null, "static_permittivity_tensor": null, "electronic_permittivity_tensor": null, "born_charges_e": null, "infrared_active_frequencies_cm-1": null, "permittivity_that_each_adds": null, "other_optical_frequencies_cm-1": null, "highest_polar_longitudinal_frequency_cm-1": null}, "ground_state": {"method": "r²SCAN+rVV10", "program": "dft", "energy_above_hull_meV_per_atom": 45, "magnetic_order": "none"}, "notes_on_the_results": {"notes": ["The numbers that follow are only as calculated, and are too unsure to count as results. In r²SCAN+rVV10 the least direct gap is only 0.18 eV, under our limit of 0.3 eV, below which the response to a field may not be converged.", "Electronic permittivity ε∞, with the ions held: 8.62 along a, 6.57 along b and 8.07 along c, with a mean of 7.75. Well below the gap and above the vibrations, the mean gives a refractive index of 2.785, and the birefringence is 0.373. The least direct gap is only 0.18 eV in r²SCAN+rVV10, whose gaps are usually too narrow, so the electronic permittivity and the figures that grow with it may be too large. In our tests r²SCAN's ε∞ was 7% above measurement in GaAs, but 29% in Cu₂O, whose band edge has d states.", "Born charges in e, as means over directions: Ag +1.17 (principal values +0.55, +1.34 and +1.62), Ca +2.73 (principal values +2.35, +2.65 and +3.20), Ge +2.62 (principal values +2.28, +2.78 and +2.79), Se −1.92 (principal values −2.45, −1.83 and −1.49).", "Static permittivity, with the ions free and the cell held: 16.7 along a, 11.5 along b and 19.8 along c, with a mean of 16.0. Of the 8.27 that the ions add to the mean permittivity, 2.88 comes from the vibration at 68 cm⁻¹ (kinetic energy 38% Ca, 28% Se, 18% Ge and 15% Ag), 1.24 from that at 56 cm⁻¹ (37% Ag, 31% Ca and 26% Se) and 1.06 from that at 178 cm⁻¹ (77% Ca and 21% Se). The lowest vibration that adds 0.1 or more is at 37 cm⁻¹ (66% Ag and 26% Se), and adds 0.45. The polar vibrations' mean frequency, weighted by what each adds and taken over inverse squares, is 73 cm⁻¹.", "Optical vibrations at Γ, without the longitudinal shift, run from 33 to 278 cm⁻¹, and number 21. The lowest optical vibration's kinetic energy is 42% Se, 33% Ag and 22% Ca, and the highest one's 59% Ge and 41% Se. With the field that a long polar wave brings, the highest frequency in any direction is 289 cm⁻¹."]}, "run_times": {"this_property": ["r²SCAN+rVV10 finite-difference Γ-point phonons with their ground state (8 atoms, 192 k-points): 7.0 min on 4 vCPUs (Intel Xeon 6975P-C).", "r²SCAN DFPT permittivity and Born charges with their ground state (8 atoms, 192 k-points, further k-points of its own for the field's response): 9.0 min on 4 vCPUs (Intel Xeon Platinum 8259CL).", "Together these used 64 vCPU-minutes."]}}